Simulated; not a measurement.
{"formula": "CaCdBr4", "space_group": "C2/m", "property": "effective masses", "method": {"name": "r²SCAN+rVV10 without spin–orbit coupling or phonons, as the bare bands' conductivity masses, averaged over each edge's carriers at 300 K", "program": "The DFT code and BoltzTraP2 26.3.1", "known_error": "In our tests against HSE06 with spin–orbit coupling, r²SCAN's mean masses were 8% off for the electrons of 12 semiconductors and 13% off for the holes of nine, which were mostly too light."}, "notes": ["The layers lie in the bc plane.", "A carrier's mass is the harmonic mean over directions.", "The distance to the next band is the least at one k-point, among the states within 0.1 eV of the edge.", "The remaining notes are on the crystal's structure and ground state.", "The gap of a halide in r²SCAN+rVV10 is typically 25 to 35% too narrow, by our tests."], "structure": {"cell": {"a": 14.422, "b": 4.097, "c": 7.068, "beta": 119.14}, "sites": [["Ca", "2a", 0, 0, 0], ["Cd", "2d", 0, 0.5, 0.5], ["Br", "4i", 0.1248, 0, 0.4682], ["Br", "4i", 0.3744, 0, 0.0514]], "relaxed_in": "r²SCAN+rVV10", "starting_structure": "a calculated one from the Alexandria database"}, "values": {"electron_mass_mₑ": 0.38, "electron_masses_by_direction_mₑ": {"along b": 0.32, "at 19° from c": 0.35, "at 19° from the normal to the bc plane": 0.53}, "electron_mass_within_layers_mₑ": 0.34, "electron_density_of_states_mass_mₑ": 0.38, "effective_density_of_conduction_states_at_300_K_per_cm3": 5.9e+18, "conduction_bottom_at": "Γ", "distance_to_the_next_conduction_band_eV": 1.82, "hole_mass_mₑ": 2.3, "hole_masses_by_direction_mₑ": {"at 4° from the normal to the bc plane": 1.1, "at 4° from c": 4.5, "along b": 6.0}, "hole_mass_within_layers_mₑ": 5.1, "hole_density_of_states_mass_mₑ": 5.8, "effective_density_of_valence_states_at_300_K_per_cm3": 3.5e+20, "valence_top_at": "Γ", "distance_to_the_next_valence_band_eV": 0.0}, "ground_state": {"method": "r²SCAN+rVV10", "program": "dft", "energy_above_hull_meV_per_atom": 12, "magnetic_order": "none"}, "run_times": {"this_property": ["r²SCAN+rVV10 single point with band energies (6 atoms, 48 k-points, bands at 85 k-points): 17 s on 4 vCPUs (Intel Xeon).", "r²SCAN+rVV10 single point with band energies, 4 runs (6 atoms, 48 k-points): from 7 s (bands at 299 k-points) to 14 s (bands at 320 k-points) on 16 vCPUs (Intel Xeon), summing to 36 s.", "BoltzTraP2, band interpolation and Boltzmann transport (6 atoms, 6 bands, 618 irreducible k-points): 8 s on 4 vCPUs (Intel Xeon).", "Together these used 11 vCPU-minutes."]}}